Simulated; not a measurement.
{"formula": "Rb3Ag2PdCl9", "space_group": "P-3m1", "property": "relaxed structure and formation energy", "method": {"name": "r²SCAN+rVV10", "program": "dft"}, "notes": ["A learned potential took the relaxation's first steps, and DFT finished it. No distortion of lower symmetry was looked for, except any that an order of spins or orbitals brings, so the crystal may be unstable against one.", "The hull is built from a list of measured and predicted phases of these elements, in the same method. Most of those were relaxed by a learned potential and then loosely by DFT, which in a few left the potential's cell as it was.", "In our tests the cohesive energies of 22 transition metals missed by 0.4 eV per atom on average, and a compound carries its elements' errors in proportion.", "The states at the Fermi level are averaged over about 0.1 eV.", "A label such as Rb1 counts that element's sites, in the structure's order.", "The formation energy is relative to bcc Rb, fcc Ag, fcc Pd (ferromagnetic in r²SCAN+rVV10, unlike the real metal; the moments lower that metal by about 10 meV per Pd atom) and Cl₂ molecules.", "Our list of phases has no other structure of this formula, so none was compared.", "r²SCAN+rVV10 puts Cu's and Ag's filled d levels too high, so such a compound's gap is typically 1 to 2 eV too narrow, and can close."], "structure": {"cell": {"a": 7.112, "c": 8.658}, "sites": [["Rb", "1a", 0, 0, 0], ["Rb", "2d", "1/3", "2/3", 0.3205], ["Ag", "2d", "1/3", "2/3", 0.8268], ["Pd", "1b", 0, 0, 0.5], ["Cl", "3e", 0.5, 0, 0], ["Cl", "6i", 0.16, 0.84, 0.6581]], "relaxed_in": "r²SCAN+rVV10", "before_relaxation": {"source": "a calculated one from the Alexandria database", "space_group": "P-3m1", "cell": {"a": 7.263, "c": 8.828}, "sites": [["Rb", "1a", 0, 0, 0], ["Rb", "2d", "1/3", "2/3", 0.3192], ["Ag", "2d", "1/3", "2/3", 0.8278], ["Pd", "1b", 0, 0, 0.5], ["Cl", "3e", 0.5, 0, 0], ["Cl", "6i", 0.1588, 0.8412, 0.6575]]}}, "values": {"formation_energy_eV_per_atom": -1.401, "energy_above_hull_meV_per_atom": 0, "cohesive_energy_eV_per_atom": 3.07, "band_gap_eV": 0.0, "states_at_fermi_level_per_eV_per_atom": 0.17, "unenhanced_sommerfeld_coefficient_mJ_per_K2_per_mol_of_atoms": 0.41, "density_g_per_cm3": 3.93, "volume_Å3_per_atom": 25.29, "magnetic_order": "none", "dimensions_of_bonding": 3, "is_polar": false, "nearest_neighbours_Å": {"Pd–Cl": 2.4, "Ag–Cl": 2.54, "Rb–Cl": 3.45}, "neighbours": {"Rb1": "12 Cl at 3.56 Å [RbCl₁₂ cuboctahedron]", "Rb2": "12 Cl (3 at 3.45, 6 at 3.56 and 3 at 3.62 Å) [RbCl₁₂ cuboctahedron]", "Ag": "6 Cl (3 at 2.54 and 3 at 2.59 Å) [AgCl₆ octahedron]", "Pd": "6 Cl at 2.40 Å [PdCl₆ octahedron]", "Cl1": "2 Ag at 2.54 Å (180° apart) and 4 Rb (2 at 3.45 and 2 at 3.56 Å)", "Cl2": "1 Pd at 2.40 Å, 1 Ag at 2.59 Å (Pd–Cl–Ag 180°) and 4 Rb (3 at 3.56 and 1 at 3.62 Å)"}, "lowest_mixture_of_other_formulas": [{"formula": "Rb2AgPdCl6", "space_group": "Fm-3m", "share_of_atoms": 0.667, "formation_energy_eV_per_atom": -1.41, "structure_is_from": "Alexandria"}, {"formula": "RbAgCl3", "space_group": "Pm-3m", "share_of_atoms": 0.333, "formation_energy_eV_per_atom": -1.366, "structure_is_from": "the Materials Project"}], "energy_above_that_mixture_meV_per_atom": -7}, "notes_on_the_results": {"notes": ["Through its 6 Cl, Ag shares corners with 3 Ag (Ag–Cl–Ag 180°) and 3 Pd. Through its 6 Cl, Pd shares corners with 6 Ag. That count leaves out Rb.", "The relaxed crystal is itself among the listed phases, one from Alexandria.", "No lower state came from starting with parallel or opposed spins. The first, coarse run had moments, which died in the relaxation.", "It has no gap, as the valence and conduction bands overlap, by at least 0.22 eV."], "on_the_method": {"known_error": "On compounds with a large volume per atom in our tests, it missed measured formation enthalpies by 0.06 eV per atom and volumes by 1.7% on average. Its competing phases and elements may have used any of our builds. Put on one zero, their energies agreed within 0.13 meV per atom in nine of ten, but about one magnetic run in fifty ended in another state."}}, "run_times": {"relaxation_and_ground_state": ["The learned potential PET-MAD, first guess at the structure, which DFT may not use (15 atoms): 15 s on 4 vCPUs (AMD EPYC).", "r²SCAN+rVV10 single point, 7 runs (15 atoms): from 18 s (4×4×4 k-mesh, light settings) to 46 s (4×4×4 k-mesh, spin-polarised, light settings) on 4 vCPUs (Intel Xeon), summing to 3.4 min.", "r²SCAN+rVV10 single point, 7 runs: from 12 s (15 atoms, 288 k-points) to 30 s (30 atoms, 32 k-points, spin-polarised, light settings) on 16 vCPUs, summing to 2.3 min.", "r²SCAN+rVV10 relaxation, 2 runs (15 atoms, 135 k-points, spin-polarised, 5 steps): 17 to 28 s each on 16 vCPUs (Intel Xeon).", "r²SCAN+rVV10 single point with band energies, 4 runs (15 atoms, 144 k-points): from 7 s (bands at 24 k-points) to 18 s (bands at 234 k-points) on 16 vCPUs, summing to 51 s.", "Together these used 76 vCPU-minutes."]}}